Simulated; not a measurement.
{"formula": "PdSeO3", "space_group": "C2/m", "property": "Seebeck coefficient against doping and temperature", "of": {"carriers": "holes"}, "method": {"name": "Boltzmann equation at a constant relaxation time, on HSE06's bands with spin–orbit coupling, as our own script fitted them to its levels and r²SCAN's", "program": "The DFT code and BoltzTraP2 26.3.1", "known_error": "In our tests on 16 doped crystals with gaps under 1 eV in r²SCAN, it missed 66 measured coefficients by 20 μV/K in the median, and nine in ten by under 70."}, "notes": ["BoltzTraP2 interpolated the bands from 242 k-points that symmetry leaves distinct, and misses further points near the edges by about 1 meV.", "Each mass is that of one parabolic band with as many holes and the same conductivity or Seebeck coefficient.", "While one sign of carrier conducts, the coefficient depends on how the relaxation time changes with energy, and not on its length. The second set of values has scattering in proportion to the density of states, which in doped crystals missed measurements by more, nearly always falling short, and sometimes had the wrong sign.", "Doping only moves the Fermi level in the static crystal's bands, which is crude at 10²¹ per cm³. Phonon drag and polarons are left out, and whether the crystal can be so doped or so heated isn't calculated."], "caution": "Some of these results are doubtful; see the notes after them.", "values": {"net_doping_per_cm3": [1e+18, 1e+19, 1e+20, 1e+21], "seebeck_coefficient_microvolt_per_K": {"300 K": [650, 452, 255, 73], "600 K": [715, 517, 319, 128], "900 K": [756, 557, 359, 167]}, "seebeck_coefficient_with_scattering_by_density_of_states_microvolt_per_K": {"300 K": [622, 425, 235, 66], "600 K": [695, 497, 299, 106], "900 K": [729, 530, 332, 135]}, "seebeck_coefficient_by_axis_microvolt_per_K": {"best conducting": {"300 K": [649, 451, 254, 73], "600 K": [717, 519, 321, 132], "900 K": [760, 562, 364, 172]}, "second": {"300 K": [655, 457, 260, 75], "600 K": [713, 514, 316, 117], "900 K": [742, 544, 345, 145]}, "third": {"300 K": [619, 421, 225, 56], "600 K": [685, 487, 290, 102], "900 K": [732, 533, 336, 150]}}, "conductivity_over_relaxation_time_1e18_per_ohm_m_s": {"300 K": [0.014, 0.14, 1.4, 13], "600 K": [0.013, 0.13, 1.3, 12], "900 K": [0.012, 0.12, 1.2, 12]}, "conductivity_over_relaxation_time_by_axis_1e18_per_ohm_m_s": {"best conducting": {"300 K": [0.032, 0.32, 3.2, 30], "600 K": [0.03, 0.3, 3.0, 29], "900 K": [0.028, 0.28, 2.8, 27]}, "second": {"300 K": [0.0089, 0.089, 0.9, 8.9], "600 K": [0.0086, 0.086, 0.86, 8.1], "900 K": [0.0077, 0.077, 0.77, 7.0]}, "third": {"300 K": [0.0012, 0.012, 0.11, 0.76], "600 K": [0.00088, 0.0088, 0.085, 0.67], "900 K": [0.00072, 0.0072, 0.07, 0.59]}}, "fermi_level_below_the_valence_band_top_eV": {"300 K": [-0.13, -0.07, -0.01, 0.1], "600 K": [-0.32, -0.2, -0.07, 0.09], "900 K": [-0.52, -0.34, -0.15, 0.06]}, "conductivity_mass_in_electron_masses": {"300 K": [2.0, 2.0, 2.0, 2.2], "600 K": [2.1, 2.1, 2.1, 2.3], "900 K": [2.3, 2.3, 2.3, 2.4]}, "seebeck_mass_in_electron_masses": {"300 K": [3.4, 3.4, 3.3, 2.5], "600 K": [2.8, 2.8, 2.8, 2.5], "900 K": [2.5, 2.5, 2.5, 2.4]}, "highest_power_factor_over_relaxation_time_1e10_W_per_m_K2_s": {"300 K": 11, "600 K": 22, "900 K": 32}, "doping_at_that_power_factor_per_cm3": {"300 K": 3e+20, "600 K": 6e+20, "900 K": 1e+21}, "seebeck_coefficient_at_that_power_factor_microvolt_per_K": {"300 K": 166, "600 K": 167, "900 K": 167}, "gap_of_these_bands_eV": 2.18}, "structure": {"cell": {"a": 6.582, "b": 7.082, "c": 7.017, "beta": 117.35}, "sites": [["Pd", "4e", 0.25, 0.25, 0], ["Se", "4i", 0.1691, 0, 0.3556], ["O", "4i", 0.1136, 0, 0.8655], ["O", "8j", 0.2244, 0.3083, 0.7096]], "relaxed_in": "r²SCAN+rVV10", "starting_structure": "a calculated one from the Materials Project"}, "ground_state": {"method": "r²SCAN+rVV10", "program": "dft", "energy_above_hull_meV_per_atom": 7, "magnetic_order": "none"}, "notes_on_the_results": {"notes": ["The bands are r²SCAN's, corrected by a fit to HSE06's own levels at 44 k-points. Near the edges the fit misses a point that is left out of it by about 2 meV, on average.", "The bands have a gap of 2.18 eV, against a gap of 0.72 eV in r²SCAN with spin–orbit coupling.", "Within 0.3 eV of their top, the valence bands have maxima at Γ (one valley) and at the zone-boundary point k = (0, 1, 0) (one valley, 0.28 eV lower). Here k is in the reciprocal axes of the conventional cell. Valleys with a barrier of under 15 meV between them count as one.", "The values without an axis are for grains of all orientations side by side. In so low a symmetry the axes are the conductivity's principal ones, which are found anew at each doping and temperature. It can conduct under 5% as well along the third as it does at best, so the coefficient there is of little use.", "The highest power factor is sought among the dopings of 10¹⁷ to 10²¹ per cm³ that give the coefficient the carriers' own sign, and leave the Fermi level within 0.5 eV of the gap. At 900 K it is still rising at one of those limits.", "The remaining notes are on the crystal's structure and ground state.", "In our tests on compounds of Rh, Ir, Pd, Pt or Au with oxygen or a halogen, so narrow a gap in r²SCAN+rVV10 was typically 45 to 65% narrower than HSE06's, which may itself be too wide."]}, "run_times": {"this_property": ["r²SCAN single point, 2 runs (10 atoms): 7 s (64 k-points) and 10 s (288 k-points) on 4 vCPUs (AMD EPYC).", "r²SCAN single point with band energies (10 atoms, 144 k-points, bands at 258 k-points): 8 s on 16 vCPUs (AMD EPYC).", "r²SCAN single point with band energies (10 atoms, 144 k-points, bands at 22 k-points): 7 s on 4 vCPUs (AMD EPYC).", "r²SCAN+SOC single point with band energies, 5 runs (10 atoms, 128 k-points): from 12 s (bands at 4 k-points) to 38 s (bands at 105 k-points) on 16 vCPUs, summing to 1.8 min.", "Gaussian-process model of a hybrid's correction to the bands, 3 runs: 2 s each on 4 vCPUs (AMD EPYC), summing to 6 s.", "HSE06+SOC single point with band energies, 2 runs (10 atoms, 30 k-points, light settings): 65 s (bands at 18 k-points) and 66 s (bands at 14 k-points) on 16 vCPUs (AMD EPYC).", "BoltzTraP2, band interpolation and Boltzmann transport (10 atoms, 7 bands, 242 irreducible k-points): 7 s on 4 vCPUs (AMD EPYC).", "BoltzTraP2, band interpolation and search for valleys (10 atoms, 7 bands, 242 irreducible k-points): 3 s on 4 vCPUs (AMD EPYC).", "Together these used 69 vCPU-minutes."]}}